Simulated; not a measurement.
{"formula": "YNi2Zn10", "space_group": "Cmcm", "property": "relaxed structure and formation energy", "method": {"name": "r²SCAN", "program": "dft", "known_error": "On alloys and other crystals with few anions or none in our tests, it missed measured formation enthalpies by 0.05 eV per atom and volumes by 1.5% on average. Its competing phases and elements may have used any of our builds. Put on one zero, their energies agreed within 0.13 meV per atom in nine of ten, but about one magnetic run in fifty ended in another state."}, "notes": ["A learned potential took the relaxation's first steps, and DFT finished it. No distortion of lower symmetry was looked for, except any that an order of spins or orbitals brings, so the crystal may be unstable against one.", "The hull is built from a list of measured and predicted phases of these elements, in the same method. Most of those were relaxed by a learned potential and then loosely by DFT, which in a few left the potential's cell as it was.", "In our tests the cohesive energies of 22 transition metals missed by 0.4 eV per atom on average, and a compound carries its elements' errors in proportion.", "The states at the Fermi level are averaged over about 0.1 eV.", "A label such as Zn1 counts that element's sites, in the structure's order.", "The formation energy is relative to hcp Y (ferromagnetic in r²SCAN, unlike the real metal; the moments lower that metal by about 40 meV per Y atom), ferromagnetic fcc Ni and hcp Zn.", "Our list of phases has no other structure of this formula, so none was compared."], "values": {"formation_energy_eV_per_atom": -0.279, "energy_above_hull_meV_per_atom": 21, "cohesive_energy_eV_per_atom": 2.44, "band_gap_eV": 0.0, "states_at_fermi_level_per_eV_per_atom": 0.39, "unenhanced_sommerfeld_coefficient_mJ_per_K2_per_mol_of_atoms": 0.91, "density_g_per_cm3": 7.64, "volume_Å3_per_atom": 14.38, "magnetic_order": "none", "dimensions_of_bonding": 3, "is_polar": false, "nearest_neighbours_Å": {"Ni–Zn": 2.47, "Y–Zn": 3.01}, "neighbours": {"Y": "16 Zn at 3.01 to 3.48 Å and 4 Ni at 3.29 Å", "Ni": "10 Zn at 2.47 to 2.61 Å and 2 Y at 3.29 Å [icosahedron]", "Zn1": "2 Ni at 2.53 Å, 8 Zn at 2.54 to 2.71 Å and 2 Y at 3.18 Å [distorted icosahedron]", "Zn2 and Zn5": "2 Ni at 2.47 to 2.52 Å, 8 Zn at 2.54 to 2.86 Å and 2 Y at 3.01 to 3.48 Å", "Zn3": "2 Ni at 2.54 Å, 8 Zn at 2.55 to 2.83 Å and 1 Y at 3.08 Å", "Zn4": "2 Ni at 2.61 Å, 9 Zn at 2.62 to 2.86 Å and 1 Y at 3.01 Å"}, "lowest_mixture_of_other_formulas": [{"formula": "Y2Ni3Zn14", "space_group": "R-3m", "share_of_atoms": 0.712, "formation_energy_eV_per_atom": -0.35, "structure_is_from": "our own calculations"}, {"formula": "Ni2Zn11", "space_group": "I-43m", "share_of_atoms": 0.269, "formation_energy_eV_per_atom": -0.168, "structure_is_from": "the Materials Project"}, {"formula": "Y2Zn17", "space_group": "R-3m", "share_of_atoms": 0.019, "formation_energy_eV_per_atom": -0.283, "structure_is_from": "the Materials Project"}], "energy_above_that_mixture_meV_per_atom": 21}, "structure": {"cell": {"a": 8.651, "b": 10.098, "c": 8.562}, "sites": [["Y", "4c", 0, 0.1265, 0.25], ["Ni", "8d", 0.25, 0.25, 0], ["Zn", "8e", 0.2286, 0, 0], ["Zn", "8f", 0, 0.1538, 0.5998], ["Zn", "8f", 0, 0.376, 0.0427], ["Zn", "8g", 0.1515, 0.6284, 0.25], ["Zn", "8g", 0.2308, 0.3701, 0.25]], "relaxed_in": "r²SCAN", "before_relaxation": {"source": "a calculated one from the Alexandria database", "space_group": "Cmcm", "cell": {"a": 8.795, "b": 10.25, "c": 8.666}, "sites": [["Y", "4c", 0, 0.1266, 0.25], ["Ni", "8d", 0.25, 0.25, 0], ["Zn", "8e", 0.2274, 0, 0], ["Zn", "8f", 0, 0.1525, 0.5993], ["Zn", "8f", 0, 0.3755, 0.0438], ["Zn", "8g", 0.1524, 0.6274, 0.25], ["Zn", "8g", 0.2296, 0.3695, 0.25]]}}, "notes_on_the_results": {"notes": ["No lower state came from starting with parallel or opposed spins."]}, "run_times": {"relaxation_and_ground_state": ["The learned potential PET-OMat, first guess at the structure, which DFT may not use (26 atoms): 12 s on 4 vCPUs (AMD EPYC).", "r²SCAN single point (26 atoms, 32 k-points, spin-polarised): 82 s on 4 vCPUs (Intel Xeon).", "r²SCAN single point, 10 runs: from 6 s (26 atoms, 96 k-points, light settings) to 68 s (52 atoms, 48 k-points, spin-polarised, light settings) on 16 vCPUs, summing to 5.5 min.", "r²SCAN relaxation (26 atoms, 108 k-points, 6 steps): 15 s on 16 vCPUs (AMD EPYC).", "r²SCAN single point with band energies (26 atoms, 128 k-points, bands at 123 k-points): 26 s on 16 vCPUs (AMD EPYC).", "Together these used 1.7 vCPU-hours."]}}